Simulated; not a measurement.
{"formula": "RbSrTaS4", "space_group": "P2_1/m", "property": "band gap", "method": {"name": "HSE06, without phonons or spin–orbit coupling, but for the values that name the coupling", "program": "dft", "known_error": "In our tests on 150 semiconductors to which it gave 1 to 4 eV, HSE06 missed the measured gap by 0.3 eV on average, and was up to about 1 eV too narrow in ionic ones."}, "notes": ["HSE06's band edges were sought on its k-mesh, at points where the ground state's bands lie at or near their edges, and where its own levels pointed to a narrower gap. So a place that symmetry doesn't fix is usually taken from those bands, and is only rough.", "The change that spin–orbit coupling makes to the gap is from HSE06 made self-consistent with it.", "Coordinates of k are in the reciprocal axes of the conventional cell."], "values": {"band_gap_eV": 3.46, "gap_type": "indirect, but nearly direct", "valence_top_at": "near k = (0.33, 0, 0.25)", "conduction_bottom_at": "Γ", "least_direct_gap_eV": 3.47, "least_direct_gap_at": "Γ", "band_gap_with_spin_orbit_eV": 3.46, "least_direct_gap_with_spin_orbit_eV": 3.47}, "structure": {"cell": {"a": 6.967, "b": 6.883, "c": 8.99, "beta": 107.9}, "sites": [["Rb", "2e", 0.2214, 0.25, 0.4338], ["Sr", "2e", 0.2697, 0.25, 0.9486], ["Ta", "2e", 0.7129, 0.25, 0.8144], ["S", "2e", 0.9048, 0.25, 0.0684], ["S", "2e", 0.9105, 0.25, 0.6554], ["S", "4f", 0.5008, 0.0073, 0.2284]], "relaxed_in": "r²SCAN+rVV10", "starting_structure": "a calculated one from the Alexandria database"}, "ground_state": {"method": "r²SCAN+rVV10", "program": "dft", "energy_above_hull_meV_per_atom": 0, "band_gap_eV": 2.83, "band_gap_with_spin_orbit_eV": 2.82, "magnetic_order": "none"}, "run_times": {"this_property": ["HSE06 single point with band energies, 2 runs (14 atoms): 10 s (12 k-points, bands at 1 k-point) and 20 s (24 k-points, bands at 6 k-points) on 16 vCPUs (AMD EPYC).", "HSE06+SOC single point with band energies (14 atoms, 12 k-points, bands at 1 k-point): 44 s on 16 vCPUs (AMD EPYC).", "Together these used 20 vCPU-minutes."]}}